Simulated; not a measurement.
{"molecule": "W(C6H6)(CO)2", "what": "How (benzene)dicarbonyltungsten ionises, takes up an electron and breaks into ions, in the gas", "formula": "C8H6O2W", "ligands": {"C6H6": "benzene", "CO": "carbonyl"}, "about": "Each species is calculated as one molecule in vacuum, in its lowest form found. Molecules are chosen to fill series, and some have never been made.", "series": ["The ions of M(C6H6)(CO)2, in the gas", "The ions of W(CO)2L (L neutral), in the gas", "The ions of W(C6H6)(CO)ₙ, in the gas", "Ions by the loss of C6H6 from M(C6H6)(CO)2, in the gas", "Ions by the loss of L from W(CO)2L (L neutral), in the gas", "Ions by the loss of C6H6 from W(C6H6)(CO)ₙ, in the gas", "Ions by the loss of CO from M(C6H6)(CO)2, in the gas", "Ions by the loss of CO from W(CO)2L (L neutral), in the gas"], "method": {"program": "PySCF 2.15.1, with density fitting. Our own code converges most of its orbitals, by direct minimisation, moves the atoms, and does some of its sums in a faster order.", "structures": "Relaxed in ωB97X-D3(BJ) and def2-TZVP (def2-SVP on C and H past 12 atoms), with core potentials beyond Kr, and with diffuse s and p functions for an anion. Differences of its forces gave the harmonic vibrations. Hirshfeld's charges and spins rest on spherical, spin-restricted Hartree–Fock atoms in their ground configurations, with fractional fillings.", "search": "A neutral's shapes, conformers and spins were searched with the learned potential OrbMol-v2, and then with DFT. Each ion was relaxed in its likely spins, first in def2-SVP, from the neutral's structure, from forms that the potential proposed and, with up to 8 atoms, from stretched and bent ones. It's the lowest form that any start reached, even if its bonds changed. Other isomers weren't searched for, and may lie lower.", "energies": "Differences of single points on those structures, with all electrons and scalar relativity (X2C), in x2c-TZVPPall with diffuse s, p and d functions (on H, x2c-TZVPall with a diffuse s). Each electronic state is the lowest found in ωB97X-D3(BJ), and the other methods start from it. Open shells are unrestricted, and so is a singlet where that was found to lower it. The main method is ωB97M-V, whose VV10 term is added after convergence, and B2GP-PLYP is a double hybrid. Each species has the spin that is lowest in ωB97M-V, unless all three other functionals put another lower. PBE0, and r²SCAN more so, tend to spread a hole or an extra electron too widely, which makes such ions too stable. An anion counts only if it holds its electron, in ωB97M-V and at its own structure, since the energy of one that doesn't depends on the basis.", "shared_terms": "Every method's value includes the same spin–orbit shift, from two-component X2C with Boettger's screening, in a split-valence basis, with 30% exact and 70% non-collinear Slater exchange, whose spin part is scaled where a transition metal's spin would otherwise change. In tests that scaling itself lowered a state by up to 0.14 eV (2% of an ionisation energy), and which states had it isn't recorded. The shift can also miss much of a degenerate level's lowering, which matters most in small radicals of heavy metals. Adiabatic values and thresholds are for 0 K, with the same unscaled zero-point energies. Vertical ones have none. An affinity is positive where the anion lies below the neutral.", "neutrals_whose_search_was_refined_in_PBE0-D3(BJ)_in_dft": ["W(C6H6)(CO)2", "W(CO)2", "C6H6", "CO"]}, "checks_against_measurements": ["On 24 measured vertical ionisation energies of transition metals' compounds (d⁰ and d¹⁰ halides and oxides, metallocenes and two carbonyls), ωB97M-V is off by a mean of 0.22 eV (2.3%), which passes the limit of 5% that was set beforehand, as do its trends. It had no case like this one, so this counts as unchecked.", "On 23 measured adiabatic ionisation energies of transition metals' compounds (small oxides, carbonyls, Cp compounds and three monofluorides), ωB97M-V is off by a mean of 0.22 eV (2.9%), which passes the limit of 5% that was set beforehand, as do its trends. It had no case like this one, so this counts as unchecked.", "On 36 measured adiabatic electron affinities of transition metals' compounds (mostly oxides and carbonyls, with only two halides), ωB97M-V is off by a mean of 0.20 eV (9.8%), which passes the limit of 12% that was set beforehand, as do its trends. It had no case like this one, so this counts as unchecked.", "On 14 measured vertical detachment energies (two thirds of them of metal halides' closed-shell anions), ωB97M-V is off by a mean of 0.13 eV (2.7%), but that is too few to judge. It gave no value for 1 more. Its mean signed error is -2.0%, and its largest is 0.22 eV. Its differences between related molecules are 17% off, and 5 of the 5 that are clearly not zero have the right sign. The other methods' mean errors are PBE0-D3(BJ) 11.1% on 14, r²SCAN-D4 15.0% on 14, B2GP-PLYP-D3(BJ) 5.4% on 14, CCSD(T) 1.2% on 14.", "On 16 measured thresholds of dissociative ionisation (of halomethanes, three hydrides and three carbonyls), ωB97M-V is off by a mean of 0.25 eV (2.1%), which passes the limit of 3% that was set beforehand, as do its trends. It had no case like this one, so this counts as unchecked.", "Vertical affinities and the other thresholds have no check of their own."], "check_of_the_search": "120 of these molecules, of up to 25 atoms, were drawn at random and calculated again from other starts, with twice the search. Of 63 main-group ones, 59 kept their ionisation energies and adiabatic affinity within 0.05 eV (about 0.5% of an ionisation energy), and in 1 a value changed by over 0.2 eV or only one search found the ion. Of 57 with a transition metal, 54 kept their ionisation energies and adiabatic affinity within 0.05 eV (about 0.5% of an ionisation energy), and in none a value changed by over 0.2 eV or only one search found the ion.", "check_in_a_second_code": "Psi4 1.11 repeated ωB97M-V's single points for 56 small molecules drawn at random, from its own first guess and with no search for the electronic state. Of 99 adiabatic ionisation energies and affinities, 88 agree within 0.02 eV (about 0.2% of an ionisation energy, or 1% of an affinity), and 9 differ by over 0.1 eV. In 8 of those Psi4's total energies are the higher, as they would be if it stopped in a higher state. The median difference is 0.3 meV. ", "doubts": ["Some of these results are doubtful; see the notes after them."], "ionisation": {"vertical_ionisation_energy": {"eV": {"ωB97M-V": 6.82, "PBE0-D3(BJ)": 7.0, "r²SCAN-D4": 7.07, "B2GP-PLYP-D3(BJ)": 7.15}, "agreement": "They agree on its sign, and span 0.33 eV (5% of ωB97M-V's).", "of_which_eV": {"spin–orbit": -0.01}}, "adiabatic_ionisation_energy": {"eV": {"ωB97M-V": 6.61, "PBE0-D3(BJ)": 6.86, "r²SCAN-D4": 6.94, "B2GP-PLYP-D3(BJ)": 7.0}, "agreement": "They agree on its sign, and span 0.39 eV (6% of ωB97M-V's).", "of_which_eV": {"zero-point": 0.0, "spin–orbit": 0.02}}, "the_ion's_relaxation_from_the_neutral's_structure_in_ωB97M-V_eV": -0.24, "the_orbital_that_is_emptied_in_ωB97M-V": {"percent_on": {"W 5d": 69, "C 2p": 15, "O 2p": 11}, "rms_radius_Å": 1.8, "without_that_electron_it_is_a": "doublet"}}, "attachment": {"vertical_electron_affinity": {"eV": {"ωB97M-V": 1.05, "PBE0-D3(BJ)": 1.19, "r²SCAN-D4": 1.28, "B2GP-PLYP-D3(BJ)": 1.21}, "agreement": "They agree on its sign, and span 0.23 eV (22% of ωB97M-V's).", "of_which_eV": {"spin–orbit": -0.03}}, "adiabatic_electron_affinity": {"eV": {"ωB97M-V": 1.35, "PBE0-D3(BJ)": 1.47, "r²SCAN-D4": 1.57, "B2GP-PLYP-D3(BJ)": 1.42}, "agreement": "They agree on its sign, and span 0.22 eV (16% of ωB97M-V's).", "of_which_eV": {"zero-point": 0.08, "spin–orbit": -0.01}}, "anion's_vertical_detachment_energy": {"eV": {"ωB97M-V": 1.79, "PBE0-D3(BJ)": 1.9, "r²SCAN-D4": 1.9, "B2GP-PLYP-D3(BJ)": 1.98}, "agreement": "They agree on its sign, and span 0.19 eV (11% of ωB97M-V's).", "of_which_eV": {"spin–orbit": -0.04}}, "the_ion's_relaxation_from_the_neutral's_structure_in_ωB97M-V_eV": -0.21, "the_extra_electron's_orbital_in_the_relaxed_anion_in_ωB97M-V": {"percent_on": {"C 2p": 41, "W 5d": 35, "O 2p": 19, "beyond the free atoms' filled and partly filled shells": 4}, "rms_radius_Å": 2.0, "note": "One of the two states is a broken-symmetry singlet, which can make this orbital too local.", "without_that_electron_it_is_a": "singlet"}}, "breaking": {"a_threshold_is": "The least energy that an electron has to bring, for two parts at rest in their lowest forms. An ion can appear later than that, since no barrier or rate of breaking is calculated, and attachment happens only at the molecule's resonances, which aren't calculated either. A negative threshold means that the step gives out energy. To break a bond into neutrals or an ion pair, an electron usually has to excite the molecule first, which can take several eV more than the energy given. Only the breaks that are listed were calculated, and another, such as one within a ligand or the loss of H2 or HX, may need less.", "breaks": [{"parts": [{"species": "W(CO)2", "name": "dicarbonyltungsten", "spins": {"W(CO)2": "triplet", "W(CO)2⁺": "quartet", "W(CO)2⁻": "doublet"}, "in_ωB97M-V_eV": {"adiabatic ionisation energy": 7.09, "adiabatic electron affinity": 1.56}}, {"species": "C6H6", "name": "benzene", "spins": {"C6H6": "singlet", "C6H6⁺": "doublet"}, "in_ωB97M-V_eV": {"adiabatic ionisation energy": 9.08}, "notes": ["No form of C6H6⁻ was found that holds its electron and lies less than 1 eV above C6H6, in ωB97X-D3(BJ) and without zero-point energy."]}], "thresholds": [{"bond dissociation energy at 0 K": "W(C6H6)(CO)2 → W(CO)2 + C6H6", "eV": {"ωB97M-V": 3.55, "PBE0-D3(BJ)": 3.5, "r²SCAN-D4": 3.4, "B2GP-PLYP-D3(BJ)": 3.85}, "agreement": "They agree on its sign, and span 0.45 eV (13% of ωB97M-V's).", "of_which_eV": {"zero-point": -0.06, "spin–orbit": 0.02}}, {"dissociative ionisation": "e⁻ + W(C6H6)(CO)2 → W(CO)2⁺ + C6H6 + 2 e⁻", "eV": {"ωB97M-V": 10.64, "PBE0-D3(BJ)": 10.86, "r²SCAN-D4": 10.91, "B2GP-PLYP-D3(BJ)": 11.33}, "agreement": "They agree on its sign, and span 0.69 eV (6% of ωB97M-V's).", "of_which_eV": {"zero-point": -0.06, "spin–orbit": 0.05}, "dissociation_energy_of_W(C6H6)(CO)2⁺_into_these_in_ωB97M-V_eV": 4.03}, {"dissociative ionisation": "e⁻ + W(C6H6)(CO)2 → W(CO)2 + C6H6⁺ + 2 e⁻", "eV": {"ωB97M-V": 12.63, "PBE0-D3(BJ)": 12.56, "r²SCAN-D4": 12.42, "B2GP-PLYP-D3(BJ)": 12.99}, "agreement": "They agree on its sign, and span 0.57 eV (5% of ωB97M-V's).", "of_which_eV": {"zero-point": -0.13, "spin–orbit": 0.02}, "dissociation_energy_of_W(C6H6)(CO)2⁺_into_these_in_ωB97M-V_eV": 6.02}, {"dissociative attachment": "e⁻ + W(C6H6)(CO)2 → W(CO)2⁻ + C6H6", "eV": {"ωB97M-V": 1.99, "PBE0-D3(BJ)": 1.9, "r²SCAN-D4": 1.75, "B2GP-PLYP-D3(BJ)": 2.22}, "agreement": "They agree on its sign, and span 0.47 eV (24% of ωB97M-V's).", "of_which_eV": {"zero-point": -0.07, "spin–orbit": -0.01}, "dissociation_energy_of_W(C6H6)(CO)2⁻_into_these_in_ωB97M-V_eV": 3.34}, {"ion pair": "e⁻ + W(C6H6)(CO)2 → W(CO)2⁻ + C6H6⁺ + e⁻", "eV": {"ωB97M-V": 11.07, "PBE0-D3(BJ)": 10.96, "r²SCAN-D4": 10.77, "B2GP-PLYP-D3(BJ)": 11.36}, "agreement": "They agree on its sign, and span 0.59 eV (5% of ωB97M-V's).", "of_which_eV": {"zero-point": -0.14, "spin–orbit": -0.01}}]}, {"parts": [{"species": "W(C6H6)(CO)", "name": "(benzene)(carbonyl)tungsten", "spins": {"W(C6H6)(CO)": "singlet", "W(C6H6)(CO)⁺": "doublet", "W(C6H6)(CO)⁻": "doublet"}, "in_ωB97M-V_eV": {"adiabatic ionisation energy": 6.33, "adiabatic electron affinity": 0.84}}, {"species": "CO", "name": "carbon monoxide", "spins": {"CO": "singlet", "CO⁺": "doublet"}, "in_ωB97M-V_eV": {"adiabatic ionisation energy": 14.21}, "notes": ["No form of CO⁻ was found that holds its electron and lies less than 1 eV above CO, in ωB97X-D3(BJ) and without zero-point energy."]}], "thresholds": [{"bond dissociation energy at 0 K": "W(C6H6)(CO)2 → W(C6H6)(CO) + CO", "eV": {"ωB97M-V": 2.26, "PBE0-D3(BJ)": 2.63, "r²SCAN-D4": 2.78, "B2GP-PLYP-D3(BJ)": 2.56}, "agreement": "They agree on its sign, and span 0.52 eV (23% of ωB97M-V's).", "of_which_eV": {"zero-point": -0.1, "spin–orbit": -0.03}}, {"dissociative ionisation": "e⁻ + W(C6H6)(CO)2 → W(C6H6)(CO)⁺ + CO + 2 e⁻", "eV": {"ωB97M-V": 8.59, "PBE0-D3(BJ)": 9.09, "r²SCAN-D4": 9.32, "B2GP-PLYP-D3(BJ)": 9.17}, "agreement": "They agree on its sign, and span 0.73 eV (8% of ωB97M-V's).", "of_which_eV": {"zero-point": -0.1, "spin–orbit": 0.02}, "dissociation_energy_of_W(C6H6)(CO)2⁺_into_these_in_ωB97M-V_eV": 1.98}, {"dissociative ionisation": "e⁻ + W(C6H6)(CO)2 → W(C6H6)(CO) + CO⁺ + 2 e⁻", "eV": {"ωB97M-V": 16.48, "PBE0-D3(BJ)": 16.6, "r²SCAN-D4": 16.61, "B2GP-PLYP-D3(BJ)": 16.59}, "agreement": "They agree on its sign, and span 0.13 eV (1% of ωB97M-V's).", "of_which_eV": {"zero-point": -0.1, "spin–orbit": -0.03}, "dissociation_energy_of_W(C6H6)(CO)2⁺_into_these_in_ωB97M-V_eV": 9.86}, {"dissociative attachment": "e⁻ + W(C6H6)(CO)2 → W(C6H6)(CO)⁻ + CO", "eV": {"ωB97M-V": 1.42, "PBE0-D3(BJ)": 1.63, "r²SCAN-D4": 1.64, "B2GP-PLYP-D3(BJ)": 1.51}, "agreement": "They agree on its sign, and span 0.22 eV (15% of ωB97M-V's).", "of_which_eV": {"zero-point": -0.16, "spin–orbit": -0.05}, "dissociation_energy_of_W(C6H6)(CO)2⁻_into_these_in_ωB97M-V_eV": 2.77}, {"ion pair": "e⁻ + W(C6H6)(CO)2 → W(C6H6)(CO)⁻ + CO⁺ + e⁻", "eV": {"ωB97M-V": 15.63, "PBE0-D3(BJ)": 15.6, "r²SCAN-D4": 15.48, "B2GP-PLYP-D3(BJ)": 15.54}, "agreement": "They agree on its sign, and span 0.15 eV (1% of ωB97M-V's).", "of_which_eV": {"zero-point": -0.15, "spin–orbit": -0.05}}]}], "notes": ["In ωB97M-V the lowest dissociative ionisation here is e⁻ + W(C6H6)(CO)2 → W(C6H6)(CO)⁺ + CO + 2 e⁻, at 8.59 eV. It's the lowest in the other methods too.", "In ωB97M-V the lowest dissociative attachment here is e⁻ + W(C6H6)(CO)2 → W(C6H6)(CO)⁻ + CO, at 1.42 eV. It's the lowest in the other methods too."]}, "structures": [{"species": "W(C6H6)(CO)2", "spin": "singlet", "spins_relaxed": ["singlet", "triplet"], "electronic_energies_of_other_low_spins_over_this_one_eV": {"triplet": {"ωB97M-V": 0.2, "PBE0-D3(BJ)": 0.22, "r²SCAN-D4": 0.2, "B2GP-PLYP-D3(BJ)": 0.46}}, "in_ωB97X-D3(BJ)": {"parts": [{"part": "W", "count": 1, "Hirshfeld_charge_e": 0.19}, {"part": "C6H6", "count": 1, "distances_Å": {"W–C": [2.204, 2.205, 2.294, 2.294, 2.301, 2.301]}, "Hirshfeld_charge_e": 0.06}, {"part": "CO", "count": 2, "distances_Å": {"W–C": 1.995}, "Hirshfeld_charge_e": -0.12}], "angles_degrees": {"C–W–C": [90], "C–W–C6H6": [125]}, "zero_point_energy_eV": 3.251, "atoms_Å": "W 0.000 0.000 0.000; C 1.140 1.675 -1.090; C 1.208 0.427 -1.794; C 1.743 -0.729 -1.136; C 2.204 -0.625 0.218; C 2.013 0.571 0.941; C 1.475 1.736 0.278; H 0.720 2.553 -1.584; H 0.897 0.364 -2.837; H 1.840 -1.669 -1.680; H 2.597 -1.507 0.727; H 2.292 0.623 1.995; H 1.345 2.667 0.832; C -0.595 -1.891 0.226; O -0.851 -3.015 0.298; C -1.644 0.379 -1.065; O -2.529 0.619 -1.766"}}, {"species": "W(C6H6)(CO)2⁺", "spin": "doublet", "⟨S²⟩_in_ωB97M-V": 0.76, "spins_relaxed": ["doublet", "quartet"], "starts_relaxed": {"by the learned potential": 48, "by DFT": 5}, "in_ωB97X-D3(BJ)": {"parts": [{"part": "W", "count": 1, "Hirshfeld_charge_e": 0.34, "Hirshfeld_spin": 0.77}, {"part": "C6H6", "count": 1, "distances_Å": {"W–C": [2.22, 2.221, 2.273, 2.274, 2.331, 2.331]}, "Hirshfeld_charge_e": 0.47, "Hirshfeld_spin": 0.19}, {"part": "CO", "count": 2, "distances_Å": {"W–C": 2.069}, "Hirshfeld_charge_e": 0.09, "Hirshfeld_spin": 0.02}], "angles_degrees": {"C–W–C": [102], "C–W–C6H6": [128]}, "zero_point_energy_eV": 3.249, "atoms_Å": "W 0.000 0.000 0.000; C 1.171 1.786 -0.934; C 1.364 0.575 -1.656; C 1.898 -0.585 -0.992; C 2.237 -0.525 0.389; C 1.874 0.616 1.132; C 1.334 1.780 0.466; H 0.789 2.675 -1.441; H 1.136 0.533 -2.723; H 2.074 -1.502 -1.559; H 2.669 -1.394 0.889; H 2.020 0.631 2.214; H 1.078 2.668 1.049; C -0.566 -1.884 0.641; O -0.776 -2.944 0.987; C -1.759 0.715 -0.822; O -2.664 1.175 -1.328"}}, {"species": "W(C6H6)(CO)2⁻", "spin": "doublet", "⟨S²⟩_in_ωB97M-V": 0.79, "spins_relaxed": ["doublet", "quartet"], "starts_relaxed": {"by the learned potential": 26, "by DFT": 3}, "in_ωB97X-D3(BJ)": {"parts": [{"part": "W", "count": 1, "Hirshfeld_charge_e": 0.07, "Hirshfeld_spin": 0.43}, {"part": "C6H6", "count": 1, "distances_Å": {"W–C": [2.19, 2.191, 2.299, 2.3, 2.3, 2.3]}, "Hirshfeld_charge_e": -0.47, "Hirshfeld_spin": -0.1}, {"part": "CO", "count": 2, "distances_Å": {"W–C": 1.984}, "Hirshfeld_charge_e": -0.3, "Hirshfeld_spin": 0.33}], "angles_degrees": {"C–W–C": [95], "C–W–C6H6": [133]}, "zero_point_energy_eV": 3.174, "atoms_Å": "W 0.000 0.000 0.000; C 1.116 1.897 -0.668; C 1.474 0.856 -1.544; C 1.879 -0.442 -1.036; C 2.213 -0.505 0.375; C 1.853 0.536 1.251; C 1.139 1.705 0.770; H 0.650 2.798 -1.076; H 1.279 0.969 -2.614; H 2.204 -1.229 -1.719; H 2.588 -1.443 0.790; H 1.958 0.385 2.328; H 0.908 2.531 1.445; C -0.798 -1.321 1.247; O -1.257 -2.105 1.994; C -1.679 0.287 -1.020; O -2.668 0.466 -1.631"}}], "notes_on_the_results": {"doubts": ["ωB97M-V lies 0.50 eV outside the other functionals' range for e⁻ + W(C6H6)(CO)2 → W(C6H6)(CO)⁺ + CO + 2 e⁻ (and over 0.3 eV for 1 more threshold), so the main value is unsure. In smaller compounds of transition metals where it did so, CCSD(T) usually lay towards the others.", "The sextet of W(CO)2⁺ lies too close to its quartet to be sure of its spin.", "In ωB97M-V, W(CO)2⁻ is a mixture of spins (⟨S²⟩ is 1.28, against 0.75 for a pure doublet), and no energy is corrected for that.", "The methods disagree on the spin of W(C6H6)(CO)⁻: the quartet is lower in ωB97M-V, by up to 0.08 eV. The relaxed W(C6H6)(CO)⁻ is taken as the doublet in every method.", "In ωB97M-V, W(C6H6)(CO)2 at the anion's structure is a mixture of spins (⟨S²⟩ is 0.38, against 0.00 for a pure singlet), and no energy is corrected for that."]}, "run_times": ["ωB97X-D3(BJ) relaxations of a neutral species, with its vibrations, and its single points in four functionals and with spin–orbit coupling, and its ions at that structure, its Hartree–Fock orbitals and its dipole in small fields, in PySCF (17 atoms): 1,354 s on 16 vCPUs (AMD EPYC).", "search over the ions' shapes, conformers and spins, with the learned potential OrbMol-v2, 4 runs (5 to 17 atoms): 26 to 147 s each on 4 vCPUs (AMD EPYC).", "ωB97X-D3(BJ) relaxations of a cation, with its vibrations, and its single points in four functionals and with spin–orbit coupling, in PySCF (17 atoms): 2,057 s on 16 vCPUs (Intel Xeon).", "ωB97X-D3(BJ) relaxations of an anion, with its vibrations, and its single points in four functionals and with spin–orbit coupling, in PySCF (17 atoms): 2,438 s on 16 vCPUs (AMD EPYC).", "ωB97X-D3(BJ) relaxations of a neutral species, with its vibrations, and its single points in four functionals and with spin–orbit coupling, and its ions at that structure, its Hartree–Fock orbitals and its dipole in small fields, in PySCF, 3 runs (2 to 12 atoms): 21 to 1,325 s each on 4 vCPUs (AMD EPYC).", "ωB97X-D3(BJ) relaxations of a cation, with its vibrations, and its single points in four functionals and with spin–orbit coupling, in PySCF, 3 runs (2 to 12 atoms): 26 to 1,342 s each on 4 vCPUs (AMD EPYC).", "ωB97X-D3(BJ) relaxations of an anion, with its vibrations, and its single points in four functionals and with spin–orbit coupling, in PySCF (5 atoms): 1,804 s on 4 vCPUs (AMD EPYC).", "ωB97X-D3(BJ) relaxations of an anion, in PySCF, 2 runs (2 to 12 atoms): 14 to 112 s each on 4 vCPUs (AMD EPYC).", "search over shapes, conformers and spins, with the learned potential OrbMol-v2 (15 atoms): 103 s on 4 vCPUs (AMD EPYC).", "ωB97X-D3(BJ) relaxations of a neutral species, with its vibrations, and its single points in four functionals and with spin–orbit coupling, and its ions at that structure, its Hartree–Fock orbitals and its dipole in small fields, in PySCF (15 atoms): 1,950 s on 8 vCPUs (AMD EPYC).", "ωB97X-D3(BJ) relaxations of a cation, with its vibrations, and its single points in four functionals and with spin–orbit coupling, in PySCF (15 atoms): 961 s on 8 vCPUs (AMD EPYC).", "ωB97X-D3(BJ) relaxations of an anion, with its vibrations, and its single points in four functionals and with spin–orbit coupling, in PySCF (15 atoms): 2,699 s on 8 vCPUs (AMD EPYC).", "a repeat of two charges' ωB97M-V single points, for the orbital between them, in PySCF (17 atoms): 279 s on 16 vCPUs (Intel Xeon)."]}